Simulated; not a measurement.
{"formula": "NaZnF3", "space_group": "Cmcm", "property": "lattice thermal conductivity", "of": {"temperature_K": 300}, "method": {"name": "the phonons' Boltzmann equation with three-phonon, four-phonon and isotope scattering, and wave-like tunnelling between branches, on forces from r²SCAN", "program": "The DFT code, phono3py 4.13 and FourPhonon 1.3, with our own scripts for the force constants", "known_error": "In our test of r²SCAN near 300 K on 7 crystals with such strongly damped phonons, it was typically a factor of 1.4 from the measured value, and mostly too low."}, "notes": ["The crystal is taken as perfectly ordered, and any mixing of its elements on one kind of site, as in a solid solution, would usually lower the conductivity, and greatly if their masses differ widely.", "The conductivity is a mean over directions, for the perfect lattice as it is at 0 K, whether or not that survives to this temperature.", "The force constants were fitted to the forces in 128 randomly displaced supercells, with Born charges found by perturbation theory with r²SCAN.", "The strongest bonds set the cubic forces' share, which says little of a loosely held atom.", "The carriers' medians are weighted by the heat that each mode carries, and that of the free path needn't be the product of the other two. These medians follow whichever modes still carry the heat, so more scattering can raise them.", "The carriers' speed along a direction is only its part that way, and the figures that name no direction are of the mean.", "Branches are counted from the lowest at each wavevector.", "The phonons' mesh has 1,050 wavevectors, and a listed mode's share of the heat is that of all its equivalent wavevectors together. The modes nearest Γ also stand for the longer waves that the mesh misses, so their shares, and those of the lowest frequencies, depend on the mesh. The four-phonon rates are sampled at random, so the lifetime and share of a mode that is scattered mostly that way can be far off.", "Tunnelling between branches is in the conductivity, and is left out of the shares of the heat and of the medians.", "An element's sites are numbered in the order in which the structure lists them.", "Wavevectors q are in the reciprocal axes of the conventional cell. After ≡ comes the shortest equivalent one.", "The remaining notes are on the crystal's structure and ground state.", "The gap of a halide in r²SCAN is typically 25 to 35% too narrow, by our tests."], "caution": "Some of these results are doubtful; see the notes after them.", "structure": {"cell": {"a": 3.034, "b": 10.03, "c": 7.408}, "sites": [["Na", "4c", 0, 0.2541, 0.25], ["Zn", "4a", 0, 0, 0], ["F", "4c", 0, 0.9229, 0.25], ["F", "8f", 0, 0.3697, 0.5598]], "relaxed_in": "r²SCAN", "starting_structure": "a calculated one from the Materials Cloud three-dimensional crystals database, as copied in the data set Massive Atomic Diversity"}, "values": {"conductivity_W_per_m_K": 2.8, "conductivity_by_axis_W_per_m_K": {"a": 3.7, "b": 1.7, "c": 3.0}, "isotopically_pure_conductivity_W_per_m_K": 2.8, "conductivity_in_100_nm_grains_W_per_m_K": 2.5, "conductivity_by_axis_within_one_100_nm_grain_W_per_m_K": {"a": 3.3, "b": 1.5, "c": 2.7}, "frequency_below_which_heat_is_carried_in_100_nm_grains_cm-1": {"50%": 90, "90%": 290}, "percent_of_heat_by_the_lowest_three_branches_in_100_nm_grains": 52, "lattice_thermal_diffusivity_mm2_per_s": 0.86, "isochoric_heat_capacity_MJ_per_m3_K": 3.24, "heat_carriers": {"median_free_path_nm": 5.1, "median_speed_km_per_s": 2.6, "median_lifetime_ps": 1.7, "percent_of_heat_capacity_that_carries_half_the_heat": 2.2}, "heat_carriers_along_the_best_direction": {"median_speed_km_per_s": 2.2, "median_lifetime_ps": 1.6, "percent_of_heat_capacity_that_carries_half_the_heat": 1.7}, "heat_carriers_along_the_worst_direction": {"median_speed_km_per_s": 1.9, "median_lifetime_ps": 3.5, "percent_of_heat_capacity_that_carries_half_the_heat": 0.4}, "frequency_below_which_heat_is_carried_cm-1": {"50%": 82, "90%": 275}, "percent_of_heat_by_frequency_cm-1": {"0 to 50": 27, "50 to 100": 33, "100 to 150": 14, "150 to 200": 8, "200 to 250": 5, "250 to 300": 4, "300 to 350": 4, "over 350": 4}, "percent_of_heat_by_branch": {"1": 14, "2": 22, "3": 21, "4": 7, "5": 7, "6": 2, "7 to 30": 28}, "modes_that_carry_the_most_heat": [{"branch": 3, "at": "q = (1/15, 0, 0)", "equivalent_wavevectors": 2, "frequency_cm-1": 44, "speed_km_per_s": 5.8, "lifetime_ps": 12, "percent_of_heat": 2.6}, {"branch": 3, "at": "q = (0, 1/5, 0)", "equivalent_wavevectors": 2, "frequency_cm-1": 32, "speed_km_per_s": 4.7, "lifetime_ps": 18, "percent_of_heat": 2.2}, {"branch": 3, "at": "q = (0, 0, 1/7)", "equivalent_wavevectors": 2, "frequency_cm-1": 37, "speed_km_per_s": 5.7, "lifetime_ps": 12, "percent_of_heat": 2.0}, {"branch": 2, "at": "q = (1/15, 1/5, 0)", "equivalent_wavevectors": 4, "frequency_cm-1": 29, "speed_km_per_s": 2.9, "lifetime_ps": 22, "percent_of_heat": 1.9}, {"branch": 3, "at": "q = (1/15, 0, 1/7)", "equivalent_wavevectors": 4, "frequency_cm-1": 51, "speed_km_per_s": 5.2, "lifetime_ps": 6.0, "percent_of_heat": 1.6}, {"branch": 2, "at": "q = (0, 1/5, 1/7)", "equivalent_wavevectors": 4, "frequency_cm-1": 25, "speed_km_per_s": 2.6, "lifetime_ps": 24, "percent_of_heat": 1.6}, {"branch": 2, "at": "q = (1/15, 0, 1/7)", "equivalent_wavevectors": 4, "frequency_cm-1": 34, "speed_km_per_s": 3.6, "lifetime_ps": 12, "percent_of_heat": 1.5}, {"branch": 2, "at": "q = (1/15, 1/5, 1/7)", "equivalent_wavevectors": 8, "frequency_cm-1": 39, "speed_km_per_s": 3.4, "lifetime_ps": 6.8, "percent_of_heat": 1.4}], "heat_capacity_weighted_anharmonic_linewidth_percent_of_frequency": 5.5, "cubic_forces_at_classical_thermal_displacements_percent_of_harmonic": 25, "four_phonon_percent_of_heat_carrying_phonons_scattering": 20, "tunnelling_percent_of_conductivity": 19}, "ground_state": {"method": "r²SCAN", "program": "dft", "energy_above_hull_meV_per_atom": 13, "magnetic_order": "none"}, "notes_on_the_results": {"notes": ["The conductivity would be 22% higher without four-phonon scattering, and 1% lower in the relaxation-time approximation.", "Our own correction for the longest sound waves, which phono3py's mesh samples poorly, gives 7% of the conductivity.", "The grains' walls are taken to scatter every phonon. The conductivity in grains includes 0.54 W/(m K) of tunnelling, which was calculated again with the walls' scattering added to the modes' widths. The values by axis within one grain include tunnelling.", "Tunnelling isn't calculated again for the mean values without four-phonon scattering and with one isotope of each element, but is held at 0.54 W/(m K).", "By the fitted force constants, the lowest optical mode at Γ is 71 cm⁻¹, moving the atoms mostly along a, with 74% of its kinetic energy on Zn and 26% on F (26% on F2); and the lowest mode of the waves that double the cell, at the zone-boundary point q = (1, 0, 0) ≡ (0, 1, 0), is 46 cm⁻¹, moving the atoms mostly along c, with 49% of its kinetic energy on Zn, 41% on F (31% on F2) and 10% on Na. A mode can be low because its atoms are heavy, so these shares needn't show which atom is held most loosely.", "At 300 K its phonons are strongly damped. Heat then also shifts their frequencies, which is left out, and can change the value by a third or more.", "A separate calculation of its harmonic spectrum, by frozen waves, found no imaginary mode at its own wavevectors.", "The remaining notes are on the crystal's structure and ground state.", "The crystal lies 13 meV per atom above another structure of this formula, a measured one (COD 1546378) in space group Pnma."]}, "run_times": {"this_property": ["Drawing of randomly displaced supercells: 3 s on 4 vCPUs (Intel Xeon).", "r²SCAN single point, 128 runs: from 10 s (30 atoms, 12 k-points) to 44 s (50 atoms, 2×2×2 k-mesh) on 4 vCPUs (Intel Xeon), summing to 61 min.", "r²SCAN single point, 4 runs (50 atoms, 12 k-points): 5 to 6 s each on 16 vCPUs (AMD EPYC), summing to 22 s.", "r²SCAN DFPT permittivity and Born charges with their ground state (10 atoms, 96 k-points, further k-points of its own for the field's response): 9 s on 16 vCPUs (AMD EPYC).", "phono3py and FourPhonon, phonon Boltzmann transport with three-phonon scattering and randomly sampled four-phonon processes, after a fit of force constants to given forces (10 atoms, 1,050 three-phonon q-points): 3.9 min on 16 vCPUs (Intel Xeon).", "Together these used 5.3 vCPU-hours."]}}